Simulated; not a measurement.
{"formula": "Na3MnNp2Te6", "space_group": "C2/m", "property": "plasma frequency and Fermi velocity", "method": {"name": "r²SCAN+rVV10", "program": "The DFT code and BoltzTraP2 26.3.1", "known_error": "In our tests on 28 metals, its plasma frequencies missed the measured ones by 13% in the median and were mostly too high, most of all in the magnets Fe and FeSn, at 1.7 and 2.6 times the measured."}, "notes": ["BoltzTraP2 interpolated the bands from 464 irreducible k-points. The sums over the Fermi surface are at 300 K, without spin–orbit coupling. The plasma frequency is Drude's, unscreened. All electrons are taken to have one mean free path λ, which isn't calculated. Correlations that make electrons heavier are left out.", "In reality an actinide's 5f bands are much changed by spin–orbit coupling and by correlation, which are left out, so these figures are only a rough guide wherever those bands reach the Fermi level.", "These are the figures of the magnetic order that is given, and can change much with that order.", "The remaining notes are on the crystal's structure and ground state.", "A partly filled 5f shell has several states in r²SCAN, and a calculation can end in one that is up to 0.1 eV per atom above the lowest, with another gap and another ranking of the magnetic orders. In our tests, r²SCAN's volumes for metals with moments on uranium, plutonium or americium ran from 6% too small to 15% too large.", "The ground state's moments on neptunium are the spins alone, without the orbital moments that spin–orbit coupling brings. The real moments on neptunium, and their order, may be quite different, and in many such metals they vanish.", "r²SCAN+rVV10 can give a metal moments that are too large, or that the real one lacks, and can choose the wrong order."], "caution": "The crystal's structure or ground state is in some doubt; see the notes after the results.", "values": {"plasma_frequency_eV": 1.06, "rms_fermi_velocity_1e5_m_per_s": 2.48, "resistivity_times_mean_free_path_1e-16_ohm_m2": 123, "lowest_plasma_frequency_eV": 0.33, "highest_plasma_frequency_eV": 1.33, "resistivity_times_mean_free_path_along_best_axis_1e-16_ohm_m2": 77.2, "resistivity_times_mean_free_path_along_worst_axis_1e-16_ohm_m2": 714, "spin_polarisation_of_current_percent": 100}, "structure": {"cell": {"a": 7.588, "b": 13.172, "c": 7.811, "beta": 108.98}, "sites": [["Na", "2a", 0, 0, 0], ["Na", "4g", 0, 0.3287, 0], ["Mn", "2d", 0, 0.5, 0.5], ["Np", "4h", 0, 0.166, 0.5], ["Te", "4i", 0.2589, 0, 0.7322], ["Te", "8j", 0.2366, 0.3401, 0.7316]], "relaxed_in": "r²SCAN+rVV10", "starting_structure": "a calculated one from the Alexandria database"}, "ground_state": {"method": "r²SCAN+rVV10", "program": "dft", "energy_above_hull_meV_per_atom": 28, "magnetic_order": "ferromagnetic", "kind_of_order_is_decided_in_this_method": false}, "notes_on_the_results": {"notes": ["The plasma frequency is 1.33 eV along b, 1.22 along a and 0.33 normal to the ab plane, with a root mean square of 1.06.", "The resistivity times λ is 77.2 × 10⁻¹⁶ Ω m² along b, 99.7 along a and 714 normal to the ab plane, with a harmonic mean of 123.", "The mean plasma frequency is 1.06 eV for the majority spin and 0.00 eV for the minority spin, which add in squares. In these sums the two spins have 0.21 and 0.00 states per eV and atom. With one relaxation time, the current's spin polarisation is 100%, in favour of the majority spin.", "The remaining notes are on the crystal's structure and ground state.", "The magnetic order is undecided, since the lowest states are too close to rank with confidence.", "The ground state's Fermi level lies about 0.5 eV below a gap of about 0.7 eV, with 1 hole between them for every 12 atoms. DFT can miss strong correlation in the 5f bands of neptunium, so the real states at the Fermi level may be quite different."]}, "run_times": {"this_property": ["r²SCAN+rVV10 single point with band energies, 5 runs (12 atoms, 320 k-points, spin-polarised): from 85 s (bands at 320 k-points) to 8.0 min (bands at 464 k-points) on 16 vCPUs, summing to 22 min.", "BoltzTraP2, band interpolation and Boltzmann transport, 3 runs (12 atoms, 5 bands): from 2 s (68 irreducible k-points) to 3 s (464 irreducible k-points) on 4 vCPUs (AMD EPYC), summing to 7 s.", "Together these used 5.8 vCPU-hours."]}}